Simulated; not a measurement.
{"series": "Co through openings in monolayer 1H-NbS₂", "what_changes": "the opening", "about": "These values are gathered from the members' own records, and the series may have further members that aren't given here. A pair of members is compared in the methods that have both. The methods disagree on it if two put it in opposite orders, each by more than any stated margin, and it's otherwise too close to tell if one is within that margin. Signs are counted likewise. A percentage is null where the mean size is within the margin. Agreement between methods doesn't show that they're right.", "quantities": [{"quantity": "the barrier for one neutral atom to pass through, from where it lands on the upper face (0 where it falls into the opening; a low one can hide a deep trap, as it leaves out the energy to get away), in eV", "methods_and_checks": ["Plane-wave PAW DFT in our DFT code, on a neutral, free-standing sheet. r²SCAN+rVV10 (in TaS₂ and NbS₂, rev-vdW-DF2) relaxed the minima and paths, which the learned potential PET-MAD-S 1.6 proposed, and the other functionals are single points at its structures. The barriers are unchecked, as we found no measured one for a metal's passage through a known opening. Against related measurements, mostly on supported sheets or bulk crystals, r²SCAN+rVV10 missed two of our marks. Taking a top under the free atom's energy plus 0.3 eV as passable, it gave 4 of 5 reported outcomes (3 of them inferred with DFT's help), but not the only one that was blocked, Au at bilayer silica. For K on graphene it gave a binding 46% (0.46 eV) stronger, and a height just over 7% lower, than those on graphite, against marks of 25% and 7%. It met our marks on 6 bond lengths in graphene's holes (1.2% off on average; 4 are EXAFS fits of N-doped carbon powders) and on adatoms' sites and magnetism (5 of 6 right, but not Co's site). The search can miss a lower path or minimum. A second one, with other random starts and twice the effort, moved 5 of 58 random cases' barriers by over 0.1 eV: one down by 0.4 eV (53%), and four up by 8 to 14%. Another learned potential led DFT to a barrier over 0.1 eV lower in 2 of 27 (by 4 to 5%), and to such a deeper minimum in 1 of 28 (by 7% of its binding). Cells about twice as large moved 10 barriers by 0.05 eV on average (1.5% of their mean, but 45% of the smallest), and their binding energies by up to 7%, though the cases that depend most on the k-mesh weren't among them. In 4 cases VASP, on the same structures, differed by up to 0.02 eV in the barrier (at most 8%) and up to 0.13 eV in the binding energy (29% of that one)."], "members": [{"member": "no defect", "note": "In rev-vdW-DF2 the cell's moment is 3 μB at the upper landing and 0 at the top, so the barrier assumes that the spin changes freely on the way.", "rev-vdW-DF2": 1.93, "r²SCAN+rVV10": 2.45, "RPBE": 2.15}, {"member": "one S vacancy in the upper face", "note": "A trap lies on the path, out of which the atom has to climb about 1.3 eV in rev-vdW-DF2, more than the barrier from above. In rev-vdW-DF2 the cell's moment is 2 μB at the upper landing and 0 at the top, so the barrier assumes that the spin changes freely on the way.", "rev-vdW-DF2": 0.99, "r²SCAN+rVV10": 1.62, "RPBE": 1.32}, {"member": "two S vacancies, one in each face and as close as they can be", "rev-vdW-DF2": 1.32, "r²SCAN+rVV10": 1.5, "RPBE": 1.54}], "agreement": {"margin": 0.1, "all methods": {"on_each_member's_sign": {"agree": 3, "disagree": 0}, "on_each_pair's_order": {"agree": 2, "disagree": 1}}, "r²SCAN+rVV10 against rev-vdW-DF2": {"on_each_member's_sign": {"agree": 3, "disagree": 0}, "on_each_pair's_order": {"agree": 2, "disagree": 1}, "mean_difference": 0.443, "mean_absolute_difference_as_percent_of_the_mean_size": 31.4, "mean_absolute_difference_in_changes_between_members_as_percent_of_their_mean_size": 47.9}, "RPBE against rev-vdW-DF2": {"on_each_member's_sign": {"agree": 3, "disagree": 0}, "on_each_pair's_order": {"agree": 3, "disagree": 0}, "mean_difference": 0.257, "mean_absolute_difference_as_percent_of_the_mean_size": 18.2, "mean_absolute_difference_in_changes_between_members_as_percent_of_their_mean_size": 11.7}}}, {"quantity": "the atom's binding energy in the deepest minimum that was found at the opening with the sheet's atoms in their places, from the free atom (positive where it binds), in eV", "methods_and_checks": ["Plane-wave PAW DFT in our DFT code, on a neutral, free-standing sheet. r²SCAN+rVV10 (in TaS₂ and NbS₂, rev-vdW-DF2) relaxed the minima and paths, which the learned potential PET-MAD-S 1.6 proposed, and the other functionals are single points at its structures. The barriers are unchecked, as we found no measured one for a metal's passage through a known opening. Against related measurements, mostly on supported sheets or bulk crystals, r²SCAN+rVV10 missed two of our marks. Taking a top under the free atom's energy plus 0.3 eV as passable, it gave 4 of 5 reported outcomes (3 of them inferred with DFT's help), but not the only one that was blocked, Au at bilayer silica. For K on graphene it gave a binding 46% (0.46 eV) stronger, and a height just over 7% lower, than those on graphite, against marks of 25% and 7%. It met our marks on 6 bond lengths in graphene's holes (1.2% off on average; 4 are EXAFS fits of N-doped carbon powders) and on adatoms' sites and magnetism (5 of 6 right, but not Co's site). The search can miss a lower path or minimum. A second one, with other random starts and twice the effort, moved 5 of 58 random cases' barriers by over 0.1 eV: one down by 0.4 eV (53%), and four up by 8 to 14%. Another learned potential led DFT to a barrier over 0.1 eV lower in 2 of 27 (by 4 to 5%), and to such a deeper minimum in 1 of 28 (by 7% of its binding). Cells about twice as large moved 10 barriers by 0.05 eV on average (1.5% of their mean, but 45% of the smallest), and their binding energies by up to 7%, though the cases that depend most on the k-mesh weren't among them. In 4 cases VASP, on the same structures, differed by up to 0.02 eV in the barrier (at most 8%) and up to 0.13 eV in the binding energy (29% of that one)."], "members": [{"member": "no defect", "rev-vdW-DF2": 4.61, "r²SCAN+rVV10": 3.96, "RPBE": 3.69}, {"member": "one S vacancy in the upper face", "rev-vdW-DF2": 4.54, "r²SCAN+rVV10": 4.16, "RPBE": 3.63}, {"member": "two S vacancies, one in each face and as close as they can be", "rev-vdW-DF2": 5.05, "r²SCAN+rVV10": 4.39, "RPBE": 4.08}], "agreement": {"margin": 0.1, "all methods": {"on_each_member's_sign": {"agree": 3, "disagree": 0}, "on_each_pair's_order": {"agree": 2, "disagree": 0, "too_close_to_tell": 1}}, "r²SCAN+rVV10 against rev-vdW-DF2": {"on_each_member's_sign": {"agree": 3, "disagree": 0}, "on_each_pair's_order": {"agree": 2, "disagree": 0, "too_close_to_tell": 1}, "mean_difference": -0.563, "mean_absolute_difference_as_percent_of_the_mean_size": 11.9, "mean_absolute_difference_in_changes_between_members_as_percent_of_their_mean_size": 54.9}, "RPBE against rev-vdW-DF2": {"on_each_member's_sign": {"agree": 3, "disagree": 0}, "on_each_pair's_order": {"agree": 2, "disagree": 0, "too_close_to_tell": 1}, "mean_difference": -0.933, "mean_absolute_difference_as_percent_of_the_mean_size": 19.7, "mean_absolute_difference_in_changes_between_members_as_percent_of_their_mean_size": 11.8}}}]}